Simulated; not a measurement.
{"what": "The passage of one Si atom through monolayer 1H-WS₂ with two S vacancies, one in each face and as close as they can be.", "series": ["Non-metal atoms through monolayer 1H-WS₂ with two S vacancies, one in each face and as close as they can be (the atom changes)", "Si atoms through openings in monolayer 1H-WS₂ (the opening changes)", "Si atoms through sheets with two chalcogen vacancies, one in each face and as close as they can be (the sheet changes)"], "method": "Plane-wave PAW DFT in VASP 6.6.1, with Gaussian smearing of 0.01 eV, and a correction of the energy for the cell's dipole. Structures, and every value that names no other method, are from r²SCAN+rVV10 on Γ alone, at its own lattice constant. Structures, paths and vibrations are on quicker settings (450 eV, coarser grids and softer datasets), and the values under energies are single points at 500 eV. At each minimum and top the next lower total moment was tried too. So was the next higher, if the free guest and the empty sheet have that much, if moments were opposed, or if the gap for turning a spin was under 1.2 eV. Where a low-lying state had two or more unpaired electrons on separate atoms, one start with those opposed was tried as well. The values of HSE06+D3(BJ), rev-vdW-DF2, RPBE+D3(0) are single points at those structures, from r²SCAN+rVV10's lowest spin state and any of another total within 0.4 eV, and not their own minima or saddles. D3 is added by the library dftd3, with no three-body term. Each value under energies includes the change that r²SCAN+rVV10 gave on a shifted 2×2 k-mesh. The periodic cell is neutral, with one guest, and the sheet free-standing, with no substrate or field. Spin is collinear, with no spin–orbit coupling. Energies are static, with no zero-point or thermal terms, except where they say so.", "search": "The learned potential PET-MAD-S 1.6 proposed the structures: it dropped the atom on up to ten spots of each face (or of one, where they're alike) and put it at 16 random places in the sheet, all within 2.4 Å of the defect's middle, and relaxed 11 ways through, of which 1 had its minima relaxed in DFT. The minima and tops given here were then relaxed in r²SCAN+rVV10, with every atom free and the cell fixed, by our own optimiser. A hop's images were roughly relaxed across it, each with a spring to its proposed place, and its saddle was then converged with no spring. A saddle's order was tested only in the guest's own vibrations. The atom was also dropped into the widest channel in r²SCAN+rVV10 itself, and straight over the potential's best landing if that lay within the sheet and no other drop had reached it. The path is the lowest over all those hops, which may be joined through copies by symmetry. Hops that looked far lower than the highest weren't climbed. No path was tried on which the atom stays behind in place of one of the sheet's, or carries one away, so a lower route may exist.", "lab_check": "This kind missed its only measured barrier: r²SCAN+rVV10 gives 4.2 eV for H through flat graphene, four times the 1.0 eV that one lab infers for it (Sun et al., arXiv:1912.09220), perhaps of another process. H's binding to graphene is within 3% of a value inferred from its lifetime on graphite, and Si's bond in graphene's vacancy within 4% of its imaged length. Six of seven observed sites or moments are right. The exception is H on h-BN, which is seen on B in a thin film, and here rests unbonded. Nothing is checked for the chalcogenides, or for a barrier at a defect.", "known_errors": "The search can miss a lower path or minimum. Two random cases that were searched again, harder and from another seed, gave the same within 1 meV, which is too few to say how often. The cell's size is still untested for atoms. The other functionals are at the main one's lattice constant, so part of their spread is strain. In graphene and h-BN, RPBE gains about 0.8 eV for each Å by which the sheet's bonds lengthen in all, which can be most of a low barrier, and rev-vdW-DF2 a third of that. ", "definitions": "A minimum counts if the guest has pulled none of the sheet's atoms from its place and lies within 3.2 Å of the defect's axis, or else only where no other was found. A landing is the lowest such one that an atom dropped from that side relaxed into, which can lie within the sheet, or any lower one on the paths at over 2.1 Å from the middle on that side, if the way from there has the same top. A barrier is the path's top over that landing, so it leaves out the energy to get away again afterwards. The binding energy is the free atom's and the empty sheet's, less that of the deepest minimum that counts, which needn't lie on the path. A height is over the sheet's middle plane, as that lies about the atom.", "empty_sheet": {"cell": "W27S52", "lattice_constant_A": 3.175, "faces_are_alike": true, "widest_straight_channel_radius_to_the_nuclei_A": 1.74, "cell_moment_muB": 0, "gap_between_the_cells_levels_at_Γ_eV": {"r²SCAN+rVV10": 1.37, "HSE06+D3(BJ)": 1.82}, "about": "It was relaxed from the lowest form that an earlier search, in our DFT code, had found from starts near the plain cut. One whose atoms have hopped to other sites could be lower.", "largest_move_as_the_opening_relaxed_A": 0.2}, "free_atom_moment_muB": {"r²SCAN+rVV10": 2.0, "HSE06+D3(BJ)": 2.0, "rev-vdW-DF2": 2.0, "RPBE+D3(0)": 2.0}, "energies": {"barrier_from_above_eV": {"r²SCAN+rVV10": 2.94, "HSE06+D3(BJ)": 2.93, "rev-vdW-DF2": 2.92, "RPBE+D3(0)": 2.92}, "binding_energy_eV": {"r²SCAN+rVV10": 3.82, "HSE06+D3(BJ)": 4.46, "rev-vdW-DF2": 3.72, "RPBE+D3(0)": 3.52}, "top_over_the_free_atom_eV": {"r²SCAN+rVV10": -0.88, "HSE06+D3(BJ)": -1.53, "rev-vdW-DF2": -0.8, "RPBE+D3(0)": -0.61}, "deepest_minimum_over_an_adatom_on_the_perfect_sheet_eV": {"r²SCAN+rVV10": -2.5, "HSE06+D3(BJ)": -3.0, "rev-vdW-DF2": -2.37, "RPBE+D3(0)": -2.11}, "top_over_an_adatom_on_the_perfect_sheet_eV": {"r²SCAN+rVV10": 0.45, "HSE06+D3(BJ)": -0.07, "rev-vdW-DF2": 0.56, "RPBE+D3(0)": 0.8}}, "agreement": {"barrier_from_above": "The 4 functionals span 0.020 eV (1% of r²SCAN+rVV10's value), and agree on the sign.", "binding_energy": "The 4 functionals span 0.94 eV (25% of r²SCAN+rVV10's value), and agree on the sign.", "top_over_the_free_atom": "The 4 functionals span 0.92 eV (105% of r²SCAN+rVV10's value), and agree on the sign."}, "the_guest's_vibrations_per_cm": {"about": "Harmonic, and negative where imaginary. The sheet is held still, so the top's lowest, which is taken as the one along the path, can be real. Those under about 100, or 200 for H, are within the noise.", "at_the_landing_from_above": [372, 413, 415], "at_the_top": [-333, 524, 525]}, "what_zero_point_energy_would_add_to_the_barrier_eV": -0.01, "rates": {"about": "Passages a second of an atom at the upper landing, by harmonic transition-state theory with no tunnelling: the prefactor times exp(−barrier/kT). The prefactor has only the guest's own vibrations and zero-point energy, with the sheet held still and soft or imaginary modes taken as at least 50 cm⁻¹, so it's rough, by a factor of ten or more. It leaves out getting away on the far side, and the atom's leaving, pairing or etching the sheet by easier ways.", "at_25_C": {"log10_of_the_prefactor_per_s": 12.8, "log10_of_the_rate_per_s": {"r²SCAN+rVV10": -36.9, "HSE06+D3(BJ)": -36.7, "rev-vdW-DF2": -36.5, "RPBE+D3(0)": -36.5}, "spread_in_decades": 0.3}, "at_400_C": {"log10_of_the_prefactor_per_s": 12.8, "log10_of_the_rate_per_s": {"r²SCAN+rVV10": -9.2, "HSE06+D3(BJ)": -9.1, "rev-vdW-DF2": -9.0, "RPBE+D3(0)": -9.0}, "spread_in_decades": 0.1}}, "landing_from_above": {"height_A": 1.36, "nearest_neighbours_A": {"W": [2.34, 2.34, 2.34]}, "moment_in_the_guest's_paw_sphere_muB": 0.0, "guest_bader_charge_e": 0.36, "largest_move_of_a_sheet_atom_A": 0.32, "sheet_bonds_opened": ["W–W from 2.83 to 3.36 Å", "W–W from 2.83 to 3.36 Å", "W–W from 2.83 to 3.36 Å"], "cell_moment_muB": 0, "gap_between_the_cells_levels_at_Γ_eV": {"r²SCAN+rVV10": 1.27, "HSE06+D3(BJ)": 1.72}}, "top_of_the_path": {"height_A": 0.0, "nearest_neighbours_A": {"W": [2.27, 2.27, 2.27]}, "moment_in_the_guest's_paw_sphere_muB": 0.0, "guest_bader_charge_e": 0.84, "largest_move_of_a_sheet_atom_A": 0.63, "sheet_bonds_opened": ["W–W from 2.83 to 3.93 Å", "W–W from 2.83 to 3.93 Å", "W–W from 2.83 to 3.93 Å"], "cell_moment_muB": 0, "gap_between_the_cells_levels_at_Γ_eV": {"r²SCAN+rVV10": 0.47, "HSE06+D3(BJ)": 0.99}, "energy_of_deforming_the_sheet_alone_eV": 5.14}, "path": {"about": "From above to below, in r²SCAN+rVV10 on the quicker settings and the coarser mesh. Energies count from the landing from above, and the images' include the smearing's entropy. Images are only roughly relaxed, on springs, and can lie a few per cent over a saddle. Of two humps in a hop that mirror each other only one was climbed.", "steps": [{"minimum_eV": 0.0, "height_A": 1.36, "nearest_neighbours_A": {"W": [2.34, 2.34, 2.34]}}, {"hop": "climbed", "top_eV": 2.82, "images_height_A": [1.36, 0.99, 0.59, 0.0, -0.59, -0.98, -1.36], "images_eV": [0.0, 0.39, 1.33, 2.82, 1.31, 0.39, 0.0], "images_cell_moment_muB": [0.0, 0.0, 0.0, 0.0, 0.0, 0.0, 0.0]}, {"minimum_eV": 0.0, "height_A": -1.36, "nearest_neighbours_A": {"W": [2.34, 2.34, 2.34]}}], "crosses_this_far_from_the_axis_A": 0.0}, "structures": {"about": "Cartesian positions in Å, from r²SCAN+rVV10, of the guest and then of 24 of the sheet's atoms about its way.", "cell": [[14.286, 8.248, 0.0], [-14.286, 8.248, 0.0], [0.0, 0.0, 17.0]], "empty": ["W 3.12 -1.80 0.00", "W 1.42 0.82 0.00", "S 3.06 0.02 1.55", "S 3.06 0.02 -1.55", "W 4.72 0.92 0.00", "W -1.42 0.82 0.00", "W -3.15 3.63 0.00", "S -1.54 2.64 1.55", "S -1.54 2.64 -1.55", "W 0.00 3.61 0.00", "S 1.54 2.64 1.55", "S 1.54 2.64 -1.55", "W 3.15 3.63 0.00", "W -1.56 -4.54 0.00", "W -3.12 -1.80 0.00", "S -1.51 -2.66 1.55", "S -1.51 -2.66 -1.55", "W 1.56 -4.54 0.00", "W 0.00 -1.64 0.00", "S 1.51 -2.66 1.55", "S 1.51 -2.66 -1.55", "W -4.72 0.92 0.00", "S -3.06 0.02 1.55", "S -3.06 0.02 -1.55"], "landing_from_above": ["Si 0.00 0.00 1.41", "W 3.15 -1.82 0.04", "W 1.68 0.97 0.09", "S 3.23 0.02 1.61", "S 3.14 -0.01 -1.53", "W 4.78 0.91 -0.01", "W -1.68 0.97 0.09", "W -3.18 3.68 -0.01", "S -1.63 2.78 1.61", "S -1.56 2.72 -1.53", "W 0.00 3.64 0.04", "S 1.63 2.78 1.61", "S 1.56 2.72 -1.53", "W 3.18 3.68 -0.01", "W -1.60 -4.59 -0.01", "W -3.15 -1.82 0.04", "S -1.59 -2.81 1.61", "S -1.58 -2.71 -1.53", "W 1.60 -4.59 -0.01", "W 0.00 -1.94 0.09", "S 1.59 -2.81 1.61", "S 1.58 -2.71 -1.53", "W -4.78 0.91 -0.01", "S -3.23 0.02 1.61", "S -3.14 -0.01 -1.53"], "top_of_the_path": ["Si 0.00 0.00 0.00", "W 3.15 -1.82 0.00", "W 1.96 1.13 -0.01", "S 3.26 0.00 1.60", "S 3.26 0.00 -1.61", "W 4.85 0.89 0.00", "W -1.96 1.13 0.01", "W -3.19 3.76 0.00", "S -1.63 2.82 1.61", "S -1.63 2.82 -1.60", "W 0.00 3.64 0.00", "S 1.63 2.82 1.60", "S 1.63 2.82 -1.61", "W 3.19 3.76 0.00", "W -1.66 -4.65 0.00", "W -3.15 -1.82 0.00", "S -1.63 -2.82 1.61", "S -1.63 -2.82 -1.61", "W 1.66 -4.65 0.00", "W 0.00 -2.27 0.00", "S 1.63 -2.82 1.61", "S 1.63 -2.82 -1.61", "W -4.85 0.89 0.00", "S -3.26 0.00 1.61", "S -3.26 0.00 -1.60"]}, "run_times": ["r²SCAN+rVV10 relaxations of the perfect sheet's unit in VASP, at eight lattice constants (3 atoms): 508 s on 32 vCPUs (AMD EPYC).", "r²SCAN+rVV10 relaxation in VASP, with any trials of other spin states, 5 runs (79 to 80 atoms): 313 to 12,430 s each on 32 vCPUs (AMD EPYC).", "a search for resting places and paths, by the learned potential PET-MAD-S 1.6 (80 atoms): 888 s on 8 vCPUs (Intel Xeon).", "r²SCAN+rVV10 relaxation of one image across its path, in VASP, 6 runs (80 atoms): 2,545 to 4,471 s each on 16 vCPUs (AMD EPYC, Intel Xeon).", "r²SCAN+rVV10 search for a saddle in VASP, with the guest's vibrations and any trials of other spin states there (80 atoms): 2,699 s on 32 vCPUs (AMD EPYC).", "single points in VASP, with any trials of other spin states, by r²SCAN+rVV10, rev-vdW-DF2, RPBE+D3(0), 3 runs (79 to 80 atoms): 3,102 to 10,344 s each on 16 vCPUs (AMD EPYC, Intel Xeon).", "single points in VASP, with any trials of other spin states, by r²SCAN+rVV10, HSE06+D3(BJ), 3 runs (79 to 80 atoms): 2,328 to 10,556 s each on 32 vCPUs (AMD EPYC, Intel Xeon).", "single points in VASP, with any trials of other spin states, by r²SCAN+rVV10 (79 atoms): 13,117 s on 16 vCPUs (AMD EPYC).", "the guest's vibrations by finite differences, in r²SCAN+rVV10, in VASP (80 atoms): 1,379 s on 16 vCPUs (AMD EPYC).", "single points in VASP, with any trials of other spin states, by r²SCAN+rVV10, rev-vdW-DF2, RPBE+D3(0) (1 atoms): 722 s on 8 vCPUs (AMD EPYC).", "single points in VASP, with any trials of other spin states, by r²SCAN+rVV10, HSE06+D3(BJ) (1 atoms): 562 s on 8 vCPUs (AMD EPYC).", "single points in VASP, with any trials of other spin states, by r²SCAN+rVV10 (1 atoms): 328 s on 8 vCPUs (AMD EPYC)."]}